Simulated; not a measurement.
{"property": "charge levels of a point defect", "host": "bixbyite In₂O₃", "formula": "In2O3", "space_group": "Ia-3", "defect": "Hf on a site of In", "symbol": "Hf_In", "method": "The defects' values and the gaps are calculated by DFT, and not measured. The main ones are the hybrid HSE06's, with PBE0's and r²SCAN's beside them where those were obtained. The program is the DFT code, a plane-wave PAW code, at 420 eV, with one mean-value k-point in each supercell. In every functional the cell is held at r²SCAN's lattice, and the host's sites and the distances between them are r²SCAN's. At each charge r²SCAN relaxed many starts in the small cell (sites, bonds made or broken, spins and random moves), and the best of those in the main cell. HSE06 then relaxed the best few at the charges that might be stable, with further starts where a carrier might settle on one atom. PBE0, whose gap is wider, relaxed HSE06's lowest states again. Charged cells have Kumagai and Oba's correction (Phys. Rev. B 89, 195205), by our own code, with the static permittivity. Band edges are the perfect crystal's in the same functional, a hybrid's from a coarse mesh plus r²SCAN's change to a fine one, and they aren't shifted to the measured gap. As a check of the size, r²SCAN's lowest structures were relaxed again in the large cell. There is no spin–orbit coupling, dispersion term or vibrational energy. Each run's spin is collinear and fixed. Open shells with no net spin were tried only on dangling bonds in a covalent crystal, or where some moments had turned over by themselves. Holes on separate anions were mostly tried only with parallel spins, so their net spin is undecided.", "known_error": "Against 60 measured levels of pairs, most of them in Si and none a deep one in an oxide, this method's HSE06 missed by 0.09 eV on average and by at most 0.42, so close levels or spins may be in the wrong order, and 14 of the 60 came out metastable or at or beyond a band's edge. Against 18 measured binding energies HSE06 missed by 0.21 eV on average and by at most 0.74, nearly always binding too strongly. Other functionals' values weren't checked against measurements. Levels in wide-gap oxides and nitrides are probably less sure, since they move with the share of exact exchange. The large cell moved about 95% of r²SCAN's levels and bindings by 0.09 eV or less, though it tends to move a layered host's further. Searching 61 defects again, with three times the random moves, found a lower state in HSE06 for 5 of them, by 0.2 to 0.5 eV, and at 7 of 183 stable charges.", "definitions": "Each charge has the lowest sites, shape and spin that were found for it, so a level may join states on unlike sites. Levels are thermodynamic. Stable charges, structures and unlabelled values are HSE06's. A level at or just beyond an edge is of a localised state, and may lie inside the real gap, above all where HSE06's is too narrow. Another functional's values are for the same charges, from its own valence band, and may lie outside its own gap. They're left out where no such state was obtained in it, or its lowest isn't counted. A state isn't counted if a carrier has over 30% of its weight spread on the far half of the atoms, so shallow, hydrogen-like levels are missing, and such a donor or acceptor shows as charged across the gap. Nor is one in which the host breaks down at an extreme charge, by joining its anions with more holes than the parts bring or by further atoms leaving their sites, though most that have a milder charge's shape do count, as do most pairs with v_O at +2. Such states weren't searched in full. A state's energy is its cell's less the perfect cell's, with its electrons exchanged at the valence band's top and no reservoir for its atoms. Its nearest atoms are in Å from its middle. An atom's moment is the spin in its share of the cell, which can be a neighbour's dangling bond's. A small v is a vacancy.", "band_gap_eV": {"HSE06": 2.6, "PBE0": 3.3, "r2SCAN": 1.66}, "stable_charges_in_HSE06": [1], "charge_transition_levels": [], "states": [{"method": "HSE06", "charge": 1, "stable_for_fermi_levels_eV": [0.0, 2.6], "net_spin_μB": 0, "structure": "One Hf lies on a 6-fold site of In, with 6 O at 2.06 to 2.18 Å.", "energy_eV": {"HSE06": -10128.098}, "of_which_Kumagai_Oba_correction_eV": 0.222, "nearest_atoms": ["Hf 0.00 0.00 0.00", "O 1.07 -1.51 -0.92", "O -1.07 -1.51 0.92", "O 1.50 0.70 1.28", "O -1.50 0.70 -1.28", "O 1.16 1.19 -1.40", "O -1.17 1.19 1.40"], "next_state_found": {"method": "HSE06", "higher_by_eV": {"HSE06": 0.15}, "net_spin_μB": 0, "structure": "One Hf lies on a 6-fold site of In, with 6 O at 2.10 to 2.11 Å."}}], "search": {"charges_tried": [-1, 0, 1], "r2SCAN_relaxations_in_the_small_cell": 118, "r2SCAN_relaxations_in_the_main_cell": 4, "HSE06_relaxations": 2}, "host_crystal": {"lattice": "relaxed in r²SCAN", "primitive_cell_Å": ["5.0785 5.0785 5.0785", "5.0785 -5.0785 -5.0785", "-5.0785 5.0785 -5.0785"], "atoms_Å": ["In 0.0000 0.0000 0.0000", "In 0.0000 5.0785 0.0000", "In 0.0000 0.0000 -5.0785", "In 5.0785 0.0000 0.0000", "In -2.1945 5.0785 -2.5393", "In 7.2731 0.0000 -2.5393", "In 2.1945 0.0000 -2.5393", "In 2.8840 5.0785 -2.5393", "In 2.5393 2.8840 0.0000", "In 2.5393 2.1945 -5.0785", "In 7.6178 2.1945 0.0000", "In -2.5393 2.8840 -5.0785", "In 0.0000 2.5393 -7.2731", "In 5.0785 2.5393 2.1945", "In 5.0785 2.5393 -2.8840", "In 0.0000 2.5393 -2.1945", "O 0.9685 1.4232 -3.7361", "O 4.1100 3.6553 -1.3424", "O -0.9685 3.6553 -3.7361", "O 6.0471 1.4232 -1.3424", "O 0.9685 8.7339 -1.3424", "O 4.1100 -3.6553 -3.7361", "O -0.9685 6.5017 -1.3424", "O 6.0471 -1.4232 -3.7361", "O 1.3424 6.0471 -3.6553", "O 3.7361 -0.9685 -1.4232", "O 1.3424 4.1100 -1.4232", "O 3.7361 0.9685 -3.6553", "O 3.7361 6.0471 3.6553", "O 1.3424 -0.9685 -8.7339", "O 3.7361 4.1100 1.4232", "O 1.3424 0.9685 -6.5017", "O 1.4232 6.4210 0.9685", "O 3.6553 -1.3424 -6.0471", "O 3.6553 6.4210 -0.9685", "O 1.4232 -1.3424 -4.1100", "O 3.6553 3.7361 -4.1100", "O 1.4232 1.3424 -0.9685", "O 1.4232 3.7361 -6.0471", "O 3.6553 1.3424 0.9685"], "static_permittivity_in_r2SCAN_xx_yy_zz": [10.5, 10.5, 10.5], "supercells": {"small": {"atoms": 80, "nearest_image_Å": 10.2}, "main": {"atoms": 160, "nearest_image_Å": 14.4, "matrix": [[-1, 1, 0], [-1, -1, -2], [-1, -2, -1]], "k_point": [-0.02, 0.52, -0.25]}, "large": {"atoms": 320, "nearest_image_Å": 17.6}}}, "notes_on_the_results": {"notes_with_values_in_HSE06_unless_they_name_another_method": ["In HSE06 the host traps a hole by itself, 0.11 eV from the band's edge, so a further one that a defect holds no more than 0.05 eV deeper isn't counted."]}, "run_times": ["search of many r²SCAN relaxations, four at a time, in the small cell, 3 runs (80 atoms): 310 to 997 s each on 16 vCPUs (AMD EPYC).", "r²SCAN relaxation, in the main cell, 5 runs: 64 to 112 s each on 8 vCPUs (AMD EPYC).", "HSE06 band edges, in the primitive cell (40 atoms): 15 s on 32 vCPUs (AMD EPYC).", "r²SCAN band edges, in the primitive cell, 2 runs (40 atoms): 7 to 12 s each on 32 vCPUs (AMD EPYC).", "HSE06 relaxation, in the main cell, 3 runs: 6 to 7 s each on one H100.", "r²SCAN relaxation, in the large cell: 54 s on 32 vCPUs (AMD EPYC).", "r²SCAN relaxation, in the large cell: 7 s on one H100.", "PBE0 relaxation, in the main cell, 2 runs: 7 s each on one H100.", "PBE0 band edges, in the primitive cell (40 atoms): 12 s on 32 vCPUs (AMD EPYC)."]}